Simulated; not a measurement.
{"formula": "ZnGeN2", "space_group": "P2_1/c", "property": "Bader charges", "method": {"name": "r²SCAN, with Bader's analysis of the density", "program": "our DFT code", "known_error": "In our tests on over 100 crystals, our DFT code's and VASP's mean charges of an element differed by 0.01 e in the median, and by about 0.3 e at most, in perchlorates, where our DFT code's match a calculation with all the electrons."}, "notes": ["A Bader charge is not an oxidation state: in a salt it's usually smaller, and in an alloy it also counts how the atoms share the space.", "Our own script averages the atoms' charges, and gives any maximum of the density on a bond between two like atoms of a non-metal or metalloid to those atoms.", "The remaining notes are on the crystal's structure and ground state.", "The gap in r²SCAN is typically 20 to 30% too narrow, by our tests."], "structure": {"cell": {"a": 5.477, "b": 6.381, "c": 5.47, "beta": 91.22}, "sites": [["Zn", "4e", 0.1751, 0.1325, 0.4063], ["Ge", "4e", 0.3327, 0.6373, 0.4156], ["N", "4e", 0.2038, 0.6468, 0.101], ["N", "4e", 0.3206, 0.1218, 0.0766]], "relaxed_in": "r²SCAN", "starting_structure": "a calculated one from the Alexandria database"}, "values": {"mean_charges_e": {"Zn": 1.15, "Ge": 2.06, "N": -1.6}, "mean_basin_volumes_Å3": {"Zn": 10.8, "Ge": 9.1, "N": 13.9}}, "ground_state": {"method": "r²SCAN", "program": "our DFT code", "energy_above_hull_meV_per_atom": 81, "magnetic_order": "none"}, "notes_on_the_results": {"notes": ["The remaining notes are on the crystal's structure and ground state.", "The crystal lies 81 meV per atom above another structure of this formula, a measured one (COD 1528213) in space group Pna2_1."]}, "run_times": {"this_property": ["Our DFT code, r²SCAN single point with Bader charges (16 atoms, 200 k-points): 11 s on 16 vCPUs (AMD EPYC)."]}}